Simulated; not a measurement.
{"formula": "HoTaO4", "space_group": "C2/c", "property": "point defect", "of": {"defect": "Ta on Ho's site"}, "method": {"name": "r²SCAN supercell at one k-point, searched from several starting structures in PBEsol, corrected for its size, and set against HSE06's band edges", "program": "VASP 6.6.1, with our DFT code for the band edges and the permittivity, and pydefect 0.10.1 for the correction"}, "notes": ["Charges from +2 to −4 were calculated, in a supercell of 60 atoms whose images lie 9.8 Å apart. There, at one mean-value k-point, away from Γ, VASP relaxed 29 defect structures with PBEsol, and then, with r²SCAN, the best at each charge that the defect held. A relaxation stops, often at its first step in the second functional, once it is predicted to gain under 4 meV more in the first or 8 meV in the second, and that gain is counted. One that runs out of steps may have up to 50 meV left. The size correction (after Kumagai and Oba) uses a static permittivity of 13 to 29 by axis.", "The remaining notes are on the crystal's structure and ground state.", "Ho is calculated as trivalent, with its 4f electrons held in the core, so their moment and levels are left out. Its PAW file is pslibrary's, regenerated with an added f projector that was set by agreement with VASP.", "The gap in r²SCAN is usually too narrow, but the 4f levels that are left out, above all Pr's and Tb's, can really lie inside a wide gap, and make the real one narrower still.", "The ground state's values with spin–orbit coupling are our DFT code's without it, plus the changes that VASP finds in r²SCAN, since our DFT code can't add it with our PAW files that hold 4f electrons in the core."], "caution": "Some of these results are doubtful; see the notes after them.", "values": {"host_band_gap_eV": 5.72, "stable_charges": [2, 1, 0, -1, -2, -4], "further_charges_may_be_stable": true, "transition_levels": [{"charges": "+2/+1", "above_valence_band_eV": 3.97, "below_conduction_band_eV": 1.75}, {"charges": "+1/0", "above_valence_band_eV": 4.9, "below_conduction_band_eV": 0.81}, {"charges": "0/-1", "above_valence_band_eV": 5.18, "below_conduction_band_eV": 0.54}, {"charges": "-1/-2", "above_valence_band_eV": null, "below_conduction_band_eV": null}, {"charges": "-2/-4", "above_valence_band_eV": null, "below_conduction_band_eV": null}], "formation_energy_with_fermi_level_at_valence_band_top_eV": {"+2": -6.87, "+1": -2.9, "0": 2.01, "-1": 7.18, "-2": null, "-3": 18.51, "-4": 23.76}, "formation_energy_with_fermi_level_in_mid_gap_eV": -1.15, "growth_for_these_energies": {"favours_the_defect": "most", "chemical_potentials_from_elements_at_0_K_eV": {"Ta": -0.1, "Ho": -4.28}, "in_equilibrium_with": ["solid HoTa₃O₉ from the Materials Project", "solid Ta₄O₅ (structure by analogy)"]}, "opposite_growth": {"chemical_potentials_from_elements_at_0_K_eV": {"Ta": -8.87, "Ho": -8.27}, "in_equilibrium_with": ["O₂ gas at 1000 K and 1 bar", "solid Ho₃TaO₇ (structure by analogy)"], "adds_to_formation_energy_eV": 4.77}, "unpaired_electrons_outside_4f_shells": {"+2": 0, "+1": 1, "0": null, "-1": 1, "-2": 2, "-4": 0}, "capture_of_a_carrier": {"charge_before": 1, "captures": "hole", "zero_phonon_line_eV": 3.97, "relaxation_energy_eV": 0.91, "mean_phonon_energy_meV": 73, "huang_rhys_factor": 12.4, "classical_barrier_to_nonradiative_capture_eV": 2.56, "emission_peak_if_radiative_eV": 3.06, "emission_width_at_300_K_eV": 0.65}}, "structure": {"cell": {"a": 6.963, "b": 10.901, "c": 5.048, "beta": 130.83}, "sites": [["Ho", "4e", 0, 0.1312, 0.25], ["Ta", "4e", 0, 0.6026, 0.25], ["O", "8f", 0.1587, 0.2894, 0.6604], ["O", "8f", 0.2442, 0.4687, 0.2133]], "relaxed_in": "r²SCAN", "starting_structure": "a calculated one from the Materials Project"}, "ground_state": {"method": "r²SCAN", "program": "our DFT code", "energy_above_hull_meV_per_atom": 0, "magnetic_order_without_4f_moments": "none"}, "notes_on_the_results": {"notes": ["Aligned by the mean electrostatic potential, HSE06's valence-band top lies 0.71 eV below r²SCAN's, and its conduction-band bottom 0.37 eV above r²SCAN's, whose gap is 4.64 eV with the supercell's settings. These values leave out spin–orbit coupling, which narrows the ground state's gap by 0.04 eV. The 4f electrons of Ho are held in the core, so any band edge, level or trapping that they would bring is left out. Unless it is said below, a deep level stays put while those edges move, so its depth changes by that edge's shift.", "It isn't clear whether one of its orbitals shifts with a band edge from r²SCAN to HSE06, which leaves its level (−1/−2) unsettled.", "At a charge of +2, it has 8 O at 2.04 to 2.31 Å, where Ho had 8 O at 2.28 to 2.43 Å. At a charge of +1, with one unpaired electron and 85% of the atoms' spin on one Ta, it has 8 O at 2.14 to 2.30 Å, where Ho had 8 O at 2.28 to 2.43 Å. At a charge of 0, with two unpaired electrons and 68% of the atoms' spin on one Ta, it has 8 O at 2.14 to 2.50 Å, where Ho had 8 O at 2.28 to 2.43 Å. At a charge of −1, with one unpaired electron and 83% of the atoms' spin on three Ta, it has 8 O at 2.05 to 2.61 Å, where Ho had 8 O at 2.28 to 2.43 Å. At a charge of −2, with two unpaired electrons and 81% of the atoms' spin on four Ta, it has 7 O at 2.04 to 2.29 Å, where Ho had 8 O at 2.28 to 2.43 Å (of which 1 O is now 2.71 Å away).", "At a charge of +1 the defect can capture a hole from the valence-band top, which frees 3.97 eV. The atoms then move, by 1.8 amu^½ Å in mass-weighted distance, and give 0.91 eV to phonons, so the emission peaks at 3.06 eV. Of that relaxation, 0.41 eV is the correction for the cell's size, mostly for the ions' polarisation beyond it. The motion and its forces are only those within the cell. By the forces that set off that motion, the phonons' mean energy is 73 meV, and so the Huang–Rhys factor is 12. That makes the band 0.61 eV wide at half its height in the cold, and 0.65 eV at 300 K. The two states' parabolas cross 2.6 eV up, which is the classical barrier to capture without light. Any error in HSE06's gap passes into these energies. Stiff modes rule the phonons' mean energy, so the Huang–Rhys factor is a lower bound. The hole is taken from its band's edge, though by this method it first traps itself in this crystal, by 0.45 eV, which would lower the zero-phonon line by as much. In our tests in GaN, this method's emission peaks were 0.15 to 0.9 eV too low.", "Where Ta has a partly filled d or f shell, its levels are less sure, since r²SCAN misplaces such a shell. The spin isn't settled, since with no unpaired electrons the charge of 0 lies only about 0.09 eV higher than with two.", "These numbers aren't settled, and are only for information. With the Fermi level at the valence-band top, the formation energy came out at 12.65 eV at a charge of −2. Counted from the valence-band top, the runs put the level (−1/−2) at 5.47 eV and the level (−2/−4) at 5.55 eV.", "O₂ is taken as no richer than at 1000 K and 1 bar, and all else is at 0 K. With the Fermi level less than 3.43 eV above the valence-band top its energy is below zero, so it would form until it had pushed the Fermi level back.", "By this method, the last electron at a charge of −1 is bound hardly more deeply, if at all, than one that traps itself in the perfect crystal, which gains 0.63 eV with its self-interaction avoided. So it may belong or pass to the host, and that charge may not be stable. Its structure at a charge of −4 isn't described here, and may differ by bonds that are broken or made. Each charge's spin was chosen at a k-point that splits degenerate levels, and in PBEsol unless another came close there, so a higher one may be the true one. Only the nearest neighbours are listed, so longer bonds may be left out. In such a compound of Ta, HSE06's gap may be too wide as well as too narrow, and the levels' depths err with it. The edges' error also passes into the formation energies of charged states, and of those with a shallow or localised carrier.", "Another form of this crystal is 3 meV per atom lower, so this one may be unstable to a distortion that this supercell can't hold."], "on_the_method": {"known_error": "This sort of defect wasn't checked systematically, but donors' levels deeper than 0.1 eV were 0.4 eV from measured ones on average, and anion vacancies' 0.6 eV; formation energies were 0.5 eV off for Schottky and Frenkel pairs, nearly all in halides, and a like calculation of neutral oxygen vacancies was 0.8 eV off."}}, "run_times": {"this_property": ["Our DFT code, r²SCAN single point (12 atoms, 75 k-points): 6 s on 4 vCPUs (AMD EPYC 9R45).", "Our DFT code, HSE06 single point with band energies (12 atoms, 45 k-points, bands at 4 k-points): 52 s on 16 vCPUs (Intel Xeon).", "Our DFT code, r²SCAN single point with band energies (12 atoms, 147 k-points, bands at 4 k-points): 11 s on 4 vCPUs (Intel Xeon 6975P-C).", "Our DFT code, r²SCAN DFPT Γ-point phonons, permittivity and Born charges with their ground state (12 atoms, 75 k-points, 144-point k-mesh for the field's response in a reduced basis, 672-point k-mesh for the sum of the electric susceptibility): 11 min on 4 vCPUs (Intel Xeon 6975P-C).", "pydefect, finite-size charge corrections, 32 runs: 2 to 4 s each on 4 vCPUs (AMD EPYC), summing to 87 s.", "Its runs, timed or not, include those on the perfect crystal, and any on an element, but not those behind its hull of competing phases."]}}